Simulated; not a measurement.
{"formula": "Ca2CrMoO6", "space_group": "P2_1/c", "property": "Bader charges", "method": {"name": "r²SCAN+U (U = 1 eV on Cr and 2.7 eV on Mo), with Bader's analysis of the density", "program": "our DFT code", "known_error": "In our tests on over 100 crystals, our DFT code's and VASP's mean charges of an element differed by 0.01 e in the median, and by about 0.3 e at most, in perchlorates, where our DFT code's match a calculation with all the electrons."}, "notes": ["A Bader charge is not an oxidation state: in a salt it's usually smaller, and in an alloy it also counts how the atoms share the space.", "Our own script averages the atoms' charges, and gives any maximum of the density on a bond between two like atoms of a non-metal or metalloid to those atoms.", "The remaining notes are on the crystal's structure and ground state.", "The gap in r²SCAN+U may be too narrow, but a U on Mo or W can also open a gap in a crystal that is really a metal.", "r²SCAN+U can choose the wrong magnetic order, or give one to a crystal that really has none."], "caution": "The crystal's structure or ground state is in some doubt; see the notes after the results.", "structure": {"cell": {"a": 5.351, "b": 5.484, "c": 9.395, "beta": 124.87}, "sites": [["Ca", "4e", 0.2421, 0.0469, 0.7502], ["Cr", "2a", 0, 0, 0], ["Mo", "2d", 0.5, 0, 0.5], ["O", "4e", 0.1727, 0.2024, 0.4605], ["O", "4e", 0.2473, 0.7047, 0.4531], ["O", "4e", 0.3311, 0.025, 0.249]], "relaxed_in": "r²SCAN+U (U = 1 eV on Cr and 2.7 eV on Mo)", "starting_structure": "a calculated one from the Alexandria database"}, "values": {"mean_charges_e": {"Ca": 1.6, "Cr": 1.9, "Mo": 2.62, "O": -1.29}, "mean_basin_volumes_Å3": {"Ca": 11.3, "Cr": 7.6, "Mo": 9.1, "O": 12.3}}, "ground_state": {"method": "r²SCAN+U", "program": "our DFT code", "energy_above_hull_meV_per_atom": 5, "magnetic_order": "antiferromagnetic"}, "notes_on_the_results": {"notes": ["The remaining notes are on the crystal's structure and ground state.", "In its magnetic order, a distortion shifts atoms by up to 0.02 Å, which is averaged out in the structure that is given."]}, "run_times": {"this_property": ["Our DFT code, r²SCAN+U single point with Bader charges (40 atoms, 96 k-points, spin-polarised): 2.5 min on 16 vCPUs (AMD EPYC)."]}}